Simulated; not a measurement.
{"formula": "LiYHfS4", "space_group": "Imma", "property": "spin–orbit splittings at the band edges", "method": {"name": "r²SCAN with spin–orbit coupling", "program": "dft", "known_error": "In our tests on 11 semiconductors with no atom heavier than tellurium, r²SCAN's split-off energies were typically 5% under the measured ones (in Carrier and Wei, arXiv:cond-mat/0403409), while its gaps are usually too narrow, and its spin splittings have had only one test against measurement (Sakano et al., arXiv:1205.3005)."}, "notes": ["The bands, and so the gap, were made self-consistent with spin–orbit coupling, with no atom moved.", "The crystal has an inversion, which with time reversal keeps every level twofold, so no band's spins are split.", "The remaining notes are on the crystal's structure and ground state.", "The gap in r²SCAN is typically 20 to 30% too narrow, by our tests."], "values": {"r²SCAN_gap_without_the_coupling_eV": 1.7, "r²SCAN_gap_with_the_coupling_eV": 1.68, "valence_top_at": "Γ", "conduction_bottom_at": "Γ", "valence_split_off_energy_eV": 0.12, "valence_spin_splitting_meV": 0, "valence_spin_splitting_coefficient_α_eV_Å": 0, "conduction_spin_splitting_meV": 0, "conduction_spin_splitting_coefficient_α_eV_Å": 0}, "structure": {"cell": {"a": 7.503, "b": 7.857, "c": 10.927}, "sites": [["Li", "4e", 0, 0.25, 0.6217], ["Y", "4a", 0, 0, 0], ["Hf", "4c", 0.25, 0.25, 0.25], ["S", "8h", 0, 0.0252, 0.2503], ["S", "8i", 0.2476, 0.25, 0.0177]], "relaxed_in": "r²SCAN", "starting_structure": "a calculated one from the Alexandria database"}, "ground_state": {"method": "r²SCAN", "program": "dft", "energy_above_hull_meV_per_atom": 0, "magnetic_order": "none"}, "notes_on_the_results": {"notes": ["Without the coupling, the valence edge at Γ has three levels within 202 meV. With it, the second pair of levels there lies 134 meV lower than the first, and the third 247 meV lower. That fits one threefold level which the crystal field has split, with a split-off energy of 116 meV, though the levels' orbitals weren't examined.", "Without the coupling, the conduction edge isn't a threefold level that lies clear of the other bands, so it gets no split-off energy."]}, "run_times": {"this_property": ["r²SCAN+SOC single point with band energies (14 atoms, 3×3×3 k-mesh, with a search for the band edges over many further k-points): 9 s on 16 vCPUs (AMD EPYC)."]}}